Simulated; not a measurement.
{"series": "A film of tetragonal (P4mm) PbTiO₃ (001), 17 cation planes thick, ending in PbO, at the polar bulk's lattice, between two like electrodes, with Ba in place of all the outermost cations at the top face", "what_changes": "both electrodes", "about": "These values are gathered from the members' own records, and the series may have further members that aren't given here. A pair of members is compared in the methods that have both. The methods disagree on it if two put it in opposite orders, each by more than any stated margin, and it's otherwise too close to tell if one is within that margin. Signs are counted likewise. A percentage is null where the mean size is within the margin. Agreement between methods doesn't show that they're right.", "quantities": [{"quantity": "the electron barrier at the top electrode, with the polarisation pointing towards it, with HSE06's band edges, in eV", "methods_and_checks": ["Each is a shorted, periodic stack at 0 K, relaxed in r²SCAN+rVV10 in VASP from one domain, with interfaces that the learned potential PET-MAD proposed. The other methods are single points on that structure. The electrodes are strained onto the film, by amounts and in cells that can differ between members. An alloy is one ordered arrangement. A stack with an electrode of pure Fe, Co or Ni has collinear spin, and any other has no spin, even if it's magnetic. A barrier is the distance from the Fermi level to the film's band edge, extrapolated to its outermost cations along the straight line of the electrostatic potential at its middle's atoms, whose slope is the field. In a polar (001) fluorite that line is fitted with a tail from each face, which falls to 31% a plane, so its field is the one that the middle would have without the faces' distortions. The values with HSE06's edges are r²SCAN+rVV10's, moved by HSE06's shift of the edge in the film's bulk, so for one bulk their changes are r²SCAN+rVV10's own. These ideal interfaces miss our marks against measured ones, which are rough, oxidised and full of defects. Our 52 barriers with HSE06's edges are a mean of 0.6 eV (28%) off, counting three that we couldn't calculate as wholly wrong, and their changes between electrodes 0.47 eV (94%), with 71% of signs right. In GaN the Fermi level always came out too near the valence band, by up to 1.2 eV. In our own tests, HSE06 in the whole stack differed from its edges alone by a mean of 0.15 eV, and by up to 0.7 (25%). An electrode twice as thick moved two stacks' barriers by up to 0.07 eV (3%), and Quantum ESPRESSO matched VASP's PBEsol barriers to a mean of 0.01 eV (under 1%). Faces of nearly the same energy can have very different barriers, and the search can miss a lower one. Between HfO₂, Hf₀.₅Zr₀.₅O₂ and ZrO₂ on one electrode, beyond the usual shift between those films, 30% of the barriers differed by over 0.25 eV (14% of their mean), and the worst by 2.5 eV, which can reverse the change on switching. So such a difference may come from the face that was found, and not from the film or electrode."]}, {"quantity": "the electron barrier at the top electrode, with the polarisation pointing towards it, in eV", "methods_and_checks": ["Each is a shorted, periodic stack at 0 K, relaxed in r²SCAN+rVV10 in VASP from one domain, with interfaces that the learned potential PET-MAD proposed. The other methods are single points on that structure. The electrodes are strained onto the film, by amounts and in cells that can differ between members. An alloy is one ordered arrangement. A stack with an electrode of pure Fe, Co or Ni has collinear spin, and any other has no spin, even if it's magnetic. A barrier is the distance from the Fermi level to the film's band edge, extrapolated to its outermost cations along the straight line of the electrostatic potential at its middle's atoms, whose slope is the field. In a polar (001) fluorite that line is fitted with a tail from each face, which falls to 31% a plane, so its field is the one that the middle would have without the faces' distortions. These ideal interfaces miss our marks against measured ones, which are rough, oxidised and full of defects. Our 52 barriers with HSE06's edges are a mean of 0.6 eV (28%) off, counting three that we couldn't calculate as wholly wrong, and their changes between electrodes 0.47 eV (94%), with 71% of signs right. In GaN the Fermi level always came out too near the valence band, by up to 1.2 eV. In our own tests, HSE06 in the whole stack differed from its edges alone by a mean of 0.15 eV, and by up to 0.7 (25%). An electrode twice as thick moved two stacks' barriers by up to 0.07 eV (3%), and Quantum ESPRESSO matched VASP's PBEsol barriers to a mean of 0.01 eV (under 1%). Faces of nearly the same energy can have very different barriers, and the search can miss a lower one. Between HfO₂, Hf₀.₅Zr₀.₅O₂ and ZrO₂ on one electrode, beyond the usual shift between those films, 30% of the barriers differed by over 0.25 eV (14% of their mean), and the worst by 2.5 eV, which can reverse the change on switching. So such a difference may come from the face that was found, and not from the film or electrode."], "members": [{"member": "Pt(001)", "note": "Its cell has 15 Å², with an electrode strained by up to 1%. It has doubts on the k-mesh. ", "r²SCAN+rVV10": -0.07, "PBEsol": -0.14, "LDA": -0.2, "TASK": 0.0}, {"member": "RuO₂-ended SrRuO₃(001)", "note": "Its cell has 15 Å², with an electrode strained by up to 1%. It has doubts on the k-mesh, spin and carriers that may spill into the film in r²SCAN+rVV10. ", "r²SCAN+rVV10": -0.26, "PBEsol": -0.29, "LDA": -0.3, "RPBE": -0.28, "TASK": -0.23}]}, {"quantity": "the electron barrier at the top electrode, with the polarisation pointing away from it, with HSE06's band edges, in eV", "methods_and_checks": ["Each is a shorted, periodic stack at 0 K, relaxed in r²SCAN+rVV10 in VASP from one domain, with interfaces that the learned potential PET-MAD proposed. The other methods are single points on that structure. The electrodes are strained onto the film, by amounts and in cells that can differ between members. An alloy is one ordered arrangement. A stack with an electrode of pure Fe, Co or Ni has collinear spin, and any other has no spin, even if it's magnetic. A barrier is the distance from the Fermi level to the film's band edge, extrapolated to its outermost cations along the straight line of the electrostatic potential at its middle's atoms, whose slope is the field. In a polar (001) fluorite that line is fitted with a tail from each face, which falls to 31% a plane, so its field is the one that the middle would have without the faces' distortions. The values with HSE06's edges are r²SCAN+rVV10's, moved by HSE06's shift of the edge in the film's bulk, so for one bulk their changes are r²SCAN+rVV10's own. These ideal interfaces miss our marks against measured ones, which are rough, oxidised and full of defects. Our 52 barriers with HSE06's edges are a mean of 0.6 eV (28%) off, counting three that we couldn't calculate as wholly wrong, and their changes between electrodes 0.47 eV (94%), with 71% of signs right. In GaN the Fermi level always came out too near the valence band, by up to 1.2 eV. In our own tests, HSE06 in the whole stack differed from its edges alone by a mean of 0.15 eV, and by up to 0.7 (25%). An electrode twice as thick moved two stacks' barriers by up to 0.07 eV (3%), and Quantum ESPRESSO matched VASP's PBEsol barriers to a mean of 0.01 eV (under 1%). Faces of nearly the same energy can have very different barriers, and the search can miss a lower one. Between HfO₂, Hf₀.₅Zr₀.₅O₂ and ZrO₂ on one electrode, beyond the usual shift between those films, 30% of the barriers differed by over 0.25 eV (14% of their mean), and the worst by 2.5 eV, which can reverse the change on switching. So such a difference may come from the face that was found, and not from the film or electrode."], "members": [{"member": "Pt(001)", "note": "Its cell has 15 Å², with an electrode strained by up to 1%. It has doubts on the k-mesh. ", "HSE06's edges on r²SCAN+rVV10's line-up": 2.08}, {"member": "RuO₂-ended SrRuO₃(001)", "note": "Its cell has 15 Å², with an electrode strained by up to 1%. It has doubts on the k-mesh, spin and carriers that may spill into the film in r²SCAN+rVV10. ", "HSE06's edges on r²SCAN+rVV10's line-up": 2.15}]}, {"quantity": "the electron barrier at the top electrode, with the polarisation pointing away from it, in eV", "methods_and_checks": ["Each is a shorted, periodic stack at 0 K, relaxed in r²SCAN+rVV10 in VASP from one domain, with interfaces that the learned potential PET-MAD proposed. The other methods are single points on that structure. The electrodes are strained onto the film, by amounts and in cells that can differ between members. An alloy is one ordered arrangement. A stack with an electrode of pure Fe, Co or Ni has collinear spin, and any other has no spin, even if it's magnetic. A barrier is the distance from the Fermi level to the film's band edge, extrapolated to its outermost cations along the straight line of the electrostatic potential at its middle's atoms, whose slope is the field. In a polar (001) fluorite that line is fitted with a tail from each face, which falls to 31% a plane, so its field is the one that the middle would have without the faces' distortions. These ideal interfaces miss our marks against measured ones, which are rough, oxidised and full of defects. Our 52 barriers with HSE06's edges are a mean of 0.6 eV (28%) off, counting three that we couldn't calculate as wholly wrong, and their changes between electrodes 0.47 eV (94%), with 71% of signs right. In GaN the Fermi level always came out too near the valence band, by up to 1.2 eV. In our own tests, HSE06 in the whole stack differed from its edges alone by a mean of 0.15 eV, and by up to 0.7 (25%). An electrode twice as thick moved two stacks' barriers by up to 0.07 eV (3%), and Quantum ESPRESSO matched VASP's PBEsol barriers to a mean of 0.01 eV (under 1%). Faces of nearly the same energy can have very different barriers, and the search can miss a lower one. Between HfO₂, Hf₀.₅Zr₀.₅O₂ and ZrO₂ on one electrode, beyond the usual shift between those films, 30% of the barriers differed by over 0.25 eV (14% of their mean), and the worst by 2.5 eV, which can reverse the change on switching. So such a difference may come from the face that was found, and not from the film or electrode."], "members": [{"member": "Pt(001)", "note": "Its cell has 15 Å², with an electrode strained by up to 1%. It has doubts on the k-mesh. ", "r²SCAN+rVV10": 1.56, "PBEsol": 1.27, "LDA": 1.21, "RPBE": 1.34}, {"member": "RuO₂-ended SrRuO₃(001)", "note": "Its cell has 15 Å², with an electrode strained by up to 1%. It has doubts on the k-mesh, spin and carriers that may spill into the film in r²SCAN+rVV10. ", "PBEsol": 1.25, "LDA": 1.19, "RPBE": 1.33, "TASK": 1.9}]}, {"quantity": "the upward polarisation in the film's middle, as a share of the bulk's at the same strain, after relaxing from the upward state", "methods_and_checks": ["Each is a shorted, periodic stack at 0 K, relaxed in r²SCAN+rVV10 in VASP from one domain, with interfaces that the learned potential PET-MAD proposed. The other methods are single points on that structure. The electrodes are strained onto the film, by amounts and in cells that can differ between members. An alloy is one ordered arrangement. A stack with an electrode of pure Fe, Co or Ni has collinear spin, and any other has no spin, even if it's magnetic. The barriers' changes on switching also miss our mark. Eight are a mean of 0.7 eV (130%) from measured ones, which is worse than guessing no change. SrRuO₃'s screening length on BaTiO₃ is 2.1 and 3.4 times two measured ones. An electrode twice as thick moved two stacks' changes by 0.05 eV (14 and 10%). Faces of nearly the same energy can have very different barriers, and the search can miss a lower one. Between HfO₂, Hf₀.₅Zr₀.₅O₂ and ZrO₂ on one electrode, beyond the usual shift between those films, 30% of the barriers differed by over 0.25 eV (14% of their mean), and the worst by 2.5 eV, which can reverse the change on switching. So such a difference may come from the face that was found, and not from the film or electrode."], "members": [{"member": "Pt(001)", "note": "Its cell has 15 Å², with an electrode strained by up to 1%. It has doubts on the k-mesh. ", "r²SCAN+rVV10": 0.78}, {"member": "RuO₂-ended SrRuO₃(001)", "note": "Its cell has 15 Å², with an electrode strained by up to 1%. It has doubts on the k-mesh, spin and carriers that may spill into the film in r²SCAN+rVV10. ", "r²SCAN+rVV10": 0.54}]}, {"quantity": "the downward polarisation in the film's middle, as a share of the bulk's at the same strain, after relaxing from the downward state", "methods_and_checks": ["Each is a shorted, periodic stack at 0 K, relaxed in r²SCAN+rVV10 in VASP from one domain, with interfaces that the learned potential PET-MAD proposed. The other methods are single points on that structure. The electrodes are strained onto the film, by amounts and in cells that can differ between members. An alloy is one ordered arrangement. A stack with an electrode of pure Fe, Co or Ni has collinear spin, and any other has no spin, even if it's magnetic. The barriers' changes on switching also miss our mark. Eight are a mean of 0.7 eV (130%) from measured ones, which is worse than guessing no change. SrRuO₃'s screening length on BaTiO₃ is 2.1 and 3.4 times two measured ones. An electrode twice as thick moved two stacks' changes by 0.05 eV (14 and 10%). Faces of nearly the same energy can have very different barriers, and the search can miss a lower one. Between HfO₂, Hf₀.₅Zr₀.₅O₂ and ZrO₂ on one electrode, beyond the usual shift between those films, 30% of the barriers differed by over 0.25 eV (14% of their mean), and the worst by 2.5 eV, which can reverse the change on switching. So such a difference may come from the face that was found, and not from the film or electrode."], "members": [{"member": "Pt(001)", "note": "Its cell has 15 Å², with an electrode strained by up to 1%. It has doubts on the k-mesh. ", "r²SCAN+rVV10": 0.93}, {"member": "RuO₂-ended SrRuO₃(001)", "note": "Its cell has 15 Å², with an electrode strained by up to 1%. It has doubts on the k-mesh, spin and carriers that may spill into the film in r²SCAN+rVV10. ", "r²SCAN+rVV10": 0.65}]}, {"quantity": "the top electrode's electron barrier with the polarisation pointing away from it, less that with it pointing towards it, in eV", "methods_and_checks": ["Each is a shorted, periodic stack at 0 K, relaxed in r²SCAN+rVV10 in VASP from one domain, with interfaces that the learned potential PET-MAD proposed. The other methods are single points on that structure. The electrodes are strained onto the film, by amounts and in cells that can differ between members. An alloy is one ordered arrangement. A stack with an electrode of pure Fe, Co or Ni has collinear spin, and any other has no spin, even if it's magnetic. A barrier is the distance from the Fermi level to the film's band edge, extrapolated to its outermost cations along the straight line of the electrostatic potential at its middle's atoms, whose slope is the field. In a polar (001) fluorite that line is fitted with a tail from each face, which falls to 31% a plane, so its field is the one that the middle would have without the faces' distortions. A cubic electrode on a perovskite starts from one registry in both polarities, and otherwise each polarity has its own lowest interfaces. A change in their bonding can outweigh the imperfect screening, and reverse the sign. The barriers' changes on switching also miss our mark. Eight are a mean of 0.7 eV (130%) from measured ones, which is worse than guessing no change. SrRuO₃'s screening length on BaTiO₃ is 2.1 and 3.4 times two measured ones. An electrode twice as thick moved two stacks' changes by 0.05 eV (14 and 10%). Faces of nearly the same energy can have very different barriers, and the search can miss a lower one. Between HfO₂, Hf₀.₅Zr₀.₅O₂ and ZrO₂ on one electrode, beyond the usual shift between those films, 30% of the barriers differed by over 0.25 eV (14% of their mean), and the worst by 2.5 eV, which can reverse the change on switching. So such a difference may come from the face that was found, and not from the film or electrode."], "members": [{"member": "Pt(001)", "note": "Its cell has 15 Å², with an electrode strained by up to 1%. It has doubts on the k-mesh. "}, {"member": "RuO₂-ended SrRuO₃(001)", "note": "Its cell has 15 Å², with an electrode strained by up to 1%. It has doubts on the k-mesh, spin and carriers that may spill into the film in r²SCAN+rVV10. "}]}, {"quantity": "the top electrode's effective screening length, in Å", "methods_and_checks": ["Each is a shorted, periodic stack at 0 K, relaxed in r²SCAN+rVV10 in VASP from one domain, with interfaces that the learned potential PET-MAD proposed. The other methods are single points on that structure. The electrodes are strained onto the film, by amounts and in cells that can differ between members. An alloy is one ordered arrangement. A stack with an electrode of pure Fe, Co or Ni has collinear spin, and any other has no spin, even if it's magnetic. A barrier is the distance from the Fermi level to the film's band edge, extrapolated to its outermost cations along the straight line of the electrostatic potential at its middle's atoms, whose slope is the field. In a polar (001) fluorite that line is fitted with a tail from each face, which falls to 31% a plane, so its field is the one that the middle would have without the faces' distortions. The effective screening length is ε₀ times the barrier's change on switching, over the displacement field's. A cubic electrode on a perovskite starts from one registry in both polarities, and otherwise each polarity has its own lowest interfaces. A change in their bonding can outweigh the imperfect screening, and reverse the sign. The barriers' changes on switching also miss our mark. Eight are a mean of 0.7 eV (130%) from measured ones, which is worse than guessing no change. SrRuO₃'s screening length on BaTiO₃ is 2.1 and 3.4 times two measured ones. An electrode twice as thick moved two stacks' changes by 0.05 eV (14 and 10%). Faces of nearly the same energy can have very different barriers, and the search can miss a lower one. Between HfO₂, Hf₀.₅Zr₀.₅O₂ and ZrO₂ on one electrode, beyond the usual shift between those films, 30% of the barriers differed by over 0.25 eV (14% of their mean), and the worst by 2.5 eV, which can reverse the change on switching. So such a difference may come from the face that was found, and not from the film or electrode."], "members": [{"member": "Pt(001)", "note": "Its cell has 15 Å², with an electrode strained by up to 1%. It has doubts on the k-mesh. "}, {"member": "RuO₂-ended SrRuO₃(001)", "note": "Its cell has 15 Å², with an electrode strained by up to 1%. It has doubts on the k-mesh, spin and carriers that may spill into the film in r²SCAN+rVV10. "}]}, {"quantity": "the built-in voltage, as the top's electron barrier less the bottom's at no displacement field, in V", "methods_and_checks": ["Each is a shorted, periodic stack at 0 K, relaxed in r²SCAN+rVV10 in VASP from one domain, with interfaces that the learned potential PET-MAD proposed. The other methods are single points on that structure. The electrodes are strained onto the film, by amounts and in cells that can differ between members. An alloy is one ordered arrangement. A stack with an electrode of pure Fe, Co or Ni has collinear spin, and any other has no spin, even if it's magnetic. A barrier is the distance from the Fermi level to the film's band edge, extrapolated to its outermost cations along the straight line of the electrostatic potential at its middle's atoms, whose slope is the field. In a polar (001) fluorite that line is fitted with a tail from each face, which falls to 31% a plane, so its field is the one that the middle would have without the faces' distortions. The four built-in voltages that we checked against measurements were a mean of 1.3 V (about 190%) off, and two had the wrong sign. Faces of nearly the same energy can have very different barriers, and the search can miss a lower one. Between HfO₂, Hf₀.₅Zr₀.₅O₂ and ZrO₂ on one electrode, beyond the usual shift between those films, 30% of the barriers differed by over 0.25 eV (14% of their mean), and the worst by 2.5 eV, which can reverse the change on switching. So such a difference may come from the face that was found, and not from the film or electrode."], "members": [{"member": "Pt(001)", "note": "Its cell has 15 Å², with an electrode strained by up to 1%. It has doubts on the k-mesh. "}, {"member": "RuO₂-ended SrRuO₃(001)", "note": "Its cell has 15 Å², with an electrode strained by up to 1%. It has doubts on the k-mesh, spin and carriers that may spill into the film in r²SCAN+rVV10. "}]}, {"quantity": "the energy polarised upwards less downwards, in J/m²", "methods_and_checks": ["Each is a shorted, periodic stack at 0 K, relaxed in r²SCAN+rVV10 in VASP from one domain, with interfaces that the learned potential PET-MAD proposed. The other methods are single points on that structure. The electrodes are strained onto the film, by amounts and in cells that can differ between members. An alloy is one ordered arrangement. A stack with an electrode of pure Fe, Co or Ni has collinear spin, and any other has no spin, even if it's magnetic. These energies have no measured values to be checked against. Faces of nearly the same energy can have very different barriers, and the search can miss a lower one. Between HfO₂, Hf₀.₅Zr₀.₅O₂ and ZrO₂ on one electrode, beyond the usual shift between those films, 30% of the barriers differed by over 0.25 eV (14% of their mean), and the worst by 2.5 eV, which can reverse the change on switching. So such a difference may come from the face that was found, and not from the film or electrode."], "members": [{"member": "Pt(001)", "note": "Its cell has 15 Å², with an electrode strained by up to 1%. It has doubts on the k-mesh. ", "LDA": -0.19, "RPBE": 0.73}, {"member": "RuO₂-ended SrRuO₃(001)", "note": "Its cell has 15 Å², with an electrode strained by up to 1%. It has doubts on the k-mesh, spin and carriers that may spill into the film in r²SCAN+rVV10. ", "r²SCAN+rVV10": -0.03, "LDA": -0.18, "RPBE": 0.35}]}]}